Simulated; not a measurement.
{"formula": "CaSb2F12", "space_group": "C2", "property": "orbital make-up of the electronic states", "method": {"name": "r²SCAN+rVV10, with Löwdin's projections of the states", "program": "our DFT code", "known_error": "In our tests on 61 crystals, our DFT code and VASP agreed within 0.05 eV on a centre and 1 point on a share nine times in ten, but another choice of orbitals often changes a share by 10 to 60% of itself, and typically moves a centre by 0.1 eV, or by 0.3 for an early metal's d and 0.7 for a metal's p."}, "notes": ["Our DFT code projects the states on free atoms' orbitals, made orthogonal by Löwdin's method, and our own script averages over energy, so counts and shares are approximate.", "A shell's centre is the mean energy of the middle 80% of its filled states, over all its element's atoms, and its marks are the means around their 10% and 90% points. Its count includes its share of the bonds, so a formally empty shell has one too.", "What a shell has below the lowest energy that is counted, as in the 2s bands of N, O and F, is left out, so its count can be short.", "Energies are from the valence-band top, and states are counted down to −12 eV, or −17 for Sb 5s. A shell may have gaps between its marks, so its centre is a mean and needn't be a level. Weight in a distant band can pull a mark far out, and the centre too.", "The shares of the highest filled and the lowest empty state are means over any states that are degenerate with them. Those within 0.3 eV can differ, since a flatter band nearby can outweigh that state.", "The rest of the states lies in shells that aren't named, such as most elements' outer s, or in no orbital, as between the atoms. Most metals' empty p shells aren't projected on, so their neighbours' counts and shares take in part of that weight.", "The empty d shell of Ca is projected on for the shares, and not for the counts.", "The d shell of Ca is wide enough to take in part of the neighbours' states, so its weight in the filled states can be too high.", "These states are calculated without spin–orbit coupling, which would split Sb 5p.", "The remaining notes are on the crystal's structure and ground state.", "The gap of a halide in r²SCAN+rVV10 is typically 25 to 35% too narrow, by our tests."], "caution": "The crystal's structure or ground state is in some doubt; see the notes after the results.", "structure": {"cell": {"a": 5.096, "b": 8.77, "c": 9.594, "beta": 100.7}, "sites": [["Ca", "2a", 0, 0, 0], ["Sb", "4c", 0.0962, 0.6661, 0.2765], ["F", "4c", 0.0956, 0.5188, 0.8573], ["F", "4c", 0.0995, 0.8121, 0.8574], ["F", "4c", 0.1589, 0.1678, 0.8576], ["F", "4c", 0.1881, 0.6643, 0.6269], ["F", "4c", 0.21, 0.0076, 0.6267], ["F", "4c", 0.2154, 0.3262, 0.6263]], "relaxed_in": "r²SCAN+rVV10", "starting_structure": "a calculated one from the Open Quantum Materials Database"}, "values": {"filled_shells": {"Sb 5s": {"electrons_per_atom": 0.6, "centre_eV": -6.78, "lower_mark_eV": -6.8, "upper_mark_eV": -6.2}, "Sb 5p": {"electrons_per_atom": 0.8, "centre_eV": -3.56, "lower_mark_eV": -3.9, "upper_mark_eV": -1.6}, "F 2p": {"electrons_per_atom": 5.6, "centre_eV": -1.55, "lower_mark_eV": -3.9, "upper_mark_eV": -0.2}}, "shares_within_0.3_eV_of_the_valence_band_top_percent": {"F 2p": 99, "the rest": 1}, "shares_within_0.3_eV_of_the_conduction_band_bottom_percent": {"Sb 5s": 44, "F 2p": 31, "Sb 5p": 1, "the rest": 25}, "shares_of_the_highest_filled_state_percent": {"F 2p": 99}, "shares_of_the_lowest_empty_state_percent": {"Sb 5s": 42, "F 2p": 29, "the rest": 29}}, "ground_state": {"method": "r²SCAN+rVV10", "program": "our DFT code", "energy_above_hull_meV_per_atom": 7, "magnetic_order": "none"}, "notes_on_the_results": {"notes": ["The remaining notes are on the crystal's structure and ground state.", "The crystal's relaxation began in space group P1 with 15 atoms in the primitive cell, and ended within 0.03 Å of the higher symmetry of space group C2.", "The crystal lies 7 meV per atom above another structure of this formula, one built by analogy with a form of MnSb₂F₁₂, in space group P-1."]}, "run_times": {"this_property": ["Our DFT code, r²SCAN+rVV10 single point with density of states, 2 runs (15 atoms, 108 k-points, 1,014-point k-mesh for the density of states): 62 to 69 s each on 16 vCPUs (AMD EPYC).", "Of these, the runs added for the analysis of the shells (methods run: r²SCAN+rVV10) used 18 vCPU-minutes.", "Of these, the runs added for the analysis of the band edges (methods run: r²SCAN+rVV10) used 17 vCPU-minutes.", "A calculation may also rest on runs that weren't added for it."]}}